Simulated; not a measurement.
{"formula": "Zr5Ga2C3", "space_group": "R-3m", "property": "surface energy and work function", "of": {"face": "(1 0 -1 1)", "terminations": ["Zr, with C at 1.03 Å, Ga at 1.79 Å, Zr at 2.07 Å and Zr at 2.63 Å beneath it as cut", "Ga, with Zr at 0.83 Å, Zr at 1.09 Å, C at 1.72 Å, C at 2.12 Å and Zr at 2.61 Å beneath it as cut"]}, "method": {"name": "r²SCAN on a slab", "program": "dft", "known_error": "In our r²SCAN tests, work functions were 0.2 eV too low on average and up to 0.7 (37 faces of 16 crystals), and five elements' mean surface energies within 21% of measurement; compounds' are untested."}, "notes": ["The surface stress is rough: in our test on one face of a metal, it went from 0.8 to 1.9 N/m with the mesh and the thickness.", "The cut isn't flat, but goes round some atoms.", "The cut breaks 28.4 Zr–Zr (3.18 to 3.34 Å), 10.7 Zr–C (2.26 to 2.39 Å), 8.9 Zr–Ga (2.97 to 2.99 Å) and 7.1 Ga–Ga (3.34 Å) bonds per nm², for the two new faces together.", "The slab's two sides differ, so its energy and stress are their means, and any pair of numbers is in the order of the terminations.", "The slab is bare and stoichiometric. A learned potential (PET-OMat) chose its cut and starting positions, from which r²SCAN relaxed it, with its middle held. A reconstruction may have been missed, and no other thickness was tried."], "caution": "Some of these results are doubtful; see the notes after them.", "values": {"mean_surface_energy_J_per_m2": 2.05, "work_function_eV": [3.21, 3.38], "mean_tensile_surface_stress_averaged_over_directions_N_per_m": 1.6, "outer_atoms_move_out_from_slab_middle_A": [{"Zr": -0.27}, {"Ga": -1.05}]}, "structure": {"cell": {"a": 3.34, "c": 50.445}, "sites": [["Zr", "3a", 0, 0, 0], ["Zr", "6c", 0, 0, 0.1918], ["Zr", "6c", 0, 0, 0.2819], ["Ga", "6c", 0, 0, 0.0967], ["C", "3b", 0, 0, 0.5], ["C", "6c", 0, 0, 0.3614]], "relaxed_in": "r²SCAN", "starting_structure": "a calculated one, made by putting other elements into a structure from the Materials Project or the Crystallography Open Database and relaxing it with the learned potential PET-OMat", "slab": {"atoms": 40, "thickness_A": 11.6, "surface_cell": {"a": 3.34, "b": 16.93, "gamma": 95.7}}}, "ground_state": {"method": "r²SCAN", "program": "dft", "energy_above_hull_meV_per_atom": 16, "magnetic_order": "none"}, "notes_on_the_results": {"notes": ["Relaxing moves Ga atoms by up to 1.0 Å, so the values are of a face that has rearranged, and may no longer end as it was cut."]}, "run_times": {"this_property": ["The learned potential PET-OMat, first guess at the structure, which DFT may not use (10 atoms): 7 s on 4 vCPUs (Intel Xeon).", "The learned potential PET-OMat, screening and relaxations of candidate slabs, 3 runs (at most 112 atoms): from 1.9 min (1 face) to 9.5 min (14 faces) on 16 vCPUs (AMD EPYC), summing to 14 min.", "r²SCAN relaxation in a fixed cell, 3 runs (cell with vacuum): from 13 s (10 atoms, 121 k-points, 4 steps) to 2.6 min (40 atoms, 33 k-points, 5 steps) on 16 vCPUs, summing to 3.2 min.", "r²SCAN relaxation in a fixed cell (40 atoms, 33 k-points, cell with vacuum, 6 steps): 7 s on one H100 GPU.", "r²SCAN single point, 6 runs: from 20 s (10 atoms, 289 k-points, cell with vacuum) to 5.8 min (40 atoms, 68 k-points, cell with vacuum) on 4 vCPUs, summing to 12 min.", "r²SCAN single point (40 atoms, 68 k-points, cell with vacuum): 4 s on one H100 GPU.", "Together these used 5.4 vCPU-hours and 11 s of an H100.", "These runs were for 4 cuts of its faces together."]}}